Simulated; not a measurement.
{"formula": "ScMgAuAl", "space_group": "F-43m", "property": "plasma frequency and Fermi velocity", "method": {"name": "r²SCAN", "program": "The DFT code and BoltzTraP2 26.3.1", "known_error": "In our tests on 28 metals, its plasma frequencies missed the measured ones by 13% in the median and were mostly too high, most of all in the magnets Fe and FeSn, at 1.7 and 2.6 times the measured."}, "notes": ["BoltzTraP2 interpolated the bands from 104 irreducible k-points. The sums over the Fermi surface are at 300 K, without spin–orbit coupling. The plasma frequency is Drude's, unscreened. All electrons are taken to have one mean free path λ, which isn't calculated. Correlations that make electrons heavier are left out."], "structure": {"cell": {"a": 6.663}, "sites": [["Sc", "4a", 0, 0, 0], ["Mg", "4b", 0.5, 0.5, 0.5], ["Au", "4c", 0.25, 0.25, 0.25], ["Al", "4d", 0.75, 0.75, 0.75]], "relaxed_in": "r²SCAN", "starting_structure": "a calculated one from the Alexandria database"}, "values": {"plasma_frequency_eV": 5.58, "rms_fermi_velocity_1e5_m_per_s": 8.6, "resistivity_times_mean_free_path_1e-16_ohm_m2": 13.6}, "ground_state": {"method": "r²SCAN", "program": "dft", "energy_above_hull_meV_per_atom": 118, "magnetic_order": "none"}, "notes_on_the_results": {"notes": ["On their own k-mesh, these sums have 0.30 states per eV and atom at the Fermi level."]}, "run_times": {"this_property": ["r²SCAN single point with band energies, 3 runs (4 atoms, 9×9×9 k-mesh): from 7 s (bands at 45 k-points) to 15 s (bands at 320 k-points) on 4 vCPUs (AMD EPYC), summing to 30 s.", "BoltzTraP2, band interpolation and Boltzmann transport, 2 runs (4 atoms, 3 bands): 7 s (104 irreducible k-points) and 10 s (45 irreducible k-points) on 4 vCPUs (Intel Xeon).", "Together these used 3.1 vCPU-minutes."]}}